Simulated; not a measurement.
{"step": "Rh(cod)(Cp)* + O* → Rh(Cp)* + cyclo[CH(O)CH2CH2CHCHCH2CH2CH]*", "abbreviations": {"cod": "1,5-cyclooctadiene, C8H12", "Cp": "cyclopentadienyl, C5H5"}, "face": "Rh(211)", "about": "Part of a network of reactions for the thermal atomic layer deposition of Rh on itself. The slab was cut from the crystal at rev-vdW-DF2's lattice (a = 3.811 Å), and is 8.4 Å thick, with its lowest 50% of atoms held. It has (111) terraces three atoms wide, between (100) steps. In rev-vdW-DF2's tests of this slab with Cl, CO and an adatom, a finer k-mesh than the energies' moved an energy of adsorption by up to 0.02 eV (1.3%), a wider cell (where the site was the same) by 0.006 eV (0.4%), and more held layers by 0.03 eV (1.7%), where the percentages are of those energies' mean size. The clean slab has no moment in rev-vdW-DF2, but r²SCAN+rVV10 has a magnetic state that is 2 meV an atom lower, which isn't used.", "method": "Plane-wave PAW DFT in our DFT code. rev-vdW-DF2 made the structures and vibrations, from starts that learned potentials proposed, and r²SCAN+rVV10, optB88-vdW and RPBE are single points on those structures. optB88-vdW is close kin to rev-vdW-DF2, so their agreement shows little, and RPBE has no dispersion, so it binds large fragments too weakly. A star marks what is adsorbed. Each fragment is alone in its cell on a clean face, where a film that grows is crowded and rough. Energies are electronic, with no zero-point energy unless they say so. The slab is Rh120, with its lowest 60 atoms held, in a cell of 1.78 nm² by 27.5 Å, with a dipole correction. Its k-mesh is 2×2 shifted for structures and 2×2 shifted for energies, which are extrapolated from a Gaussian smearing of 0.2 eV. Each energy had a search for lower electronic states. rev-vdW-DF2's also tested for a magnet, and the other methods have spin only where it found one. Reactants and products are each at their lowest found, and apart, from runs that aren't among those timed here. For a metal complex that any cycle doses, a whole silane, H2, O2, O3 and N2O, that is only among the forms in which it lands from the gas.", "search": "The learned potential PET-MAD began 64 scans, and refined the lowest. Another learned potential climbed from 32 copies of the lowest tops.", "known_errors": ["Against 9 binding energies of H, O and small molecules on Ru, Rh and Ir, derived from measurements, the mean absolute error was 0.33 eV (29% of the mean size) in rev-vdW-DF2, 0.49 (43%) in r²SCAN+rVV10, 0.33 (29%) in optB88-vdW and 0.29 (25%) in RPBE. In rev-vdW-DF2, all of them were too strong. RPBE's error is mostly that of NH₃ and two alkanes, which it binds too weakly or not at all. In rev-vdW-DF2, 7 differences between them of over 0.2 eV (0.61 on average) were 25% off, and 100% had the right sign. So rev-vdW-DF2 missed our pass mark (0.2 eV and 25%, with differences under 50% off and 85% right in sign). Trends between faces are barely tested. No measured case had a halogen, a precursor or a large ligand, or was on Mo or a compound.", "In all 26 whole reactions that were checked against tabulated enthalpies (of metal halides, carbonyls and RuO₄), all four methods put the way from the gaseous precursor to the film too far uphill, by a mean 1.6 to 1.9 eV a molecule (47% to 57% of the mean size). Their spread doesn't show this error, and how it's shared among the steps is unknown.", "A random 162 steps were searched again on PET-MAD alone, about three times as hard and from another seed. In rev-vdW-DF2 its top was over 0.1 eV lower (about 14% of a typical barrier) in 24, and that much higher in 11. Only 10 of the lower ones were converged saddles that lead to the products, and those were at most 0.5 eV lower.", "As a test of the program alone, VASP made r²SCAN+rVV10 single points on the same structures for 1099 steps of smaller fragments without spin. Its barriers differed from our DFT code's by a mean 0.004 eV (0.6% of their mean size), and by at most 0.03."], "outcome": "Its barrier is unknown, which doesn't show that the step is slow. DFT converged no saddle on the lowest proposed path, and gave no sound estimate of its top.", "reaction_energy_eV": {"rev-vdW-DF2": -0.8, "r²SCAN+rVV10": -0.87, "optB88-vdW": -0.77, "RPBE": -1.31, "range": "0.54 eV, 58% of their mean size (0.10 eV without RPBE)", "signs": "agree"}, "notes": ["Whatever has over nine atoms other than H is in a wider cell than the rest. Each energy is taken against its own cell's clean slab."], "doubts": ["Some of these results are doubtful; see the notes after them."], "notes_on_the_results": {"doubts": ["Rh(cod)(Cp)* has a ring that lies on the slab, and holds its Rh by only one carbon, so it's well on the way to splitting.", "Rh(Cp)* has a ring that lies on the slab, and holds its Rh by only one carbon, so it's well on the way to splitting."]}, "run_times": ["a search for a fragment's poses with the learned potential PET-MAD (151 atoms): 1,930 s on 16 vCPUs (Intel Xeon).", "a search for a step's saddles with the learned potential PET-MAD (152 atoms): 7,191 s on 16 vCPUs (AMD EPYC).", "rev-vdW-DF2 search for a saddle and its ends in our DFT code, with the learned potential PET-MAD choosing the steps (152 atoms): 23,808 s on 16 vCPUs (Intel Xeon).", "rev-vdW-DF2 relaxation of a slab in our DFT code (120 atoms): 124 s on 16 vCPUs (AMD EPYC).", "rev-vdW-DF2 single point on a slab in our DFT code, with a search for lower electronic states, 2 runs (120 atoms): 92 to 717 s each on 16 vCPUs (AMD EPYC).", "r²SCAN+rVV10 single point on a slab in our DFT code, with a search for lower electronic states (120 atoms): 231 s on 16 vCPUs (AMD EPYC).", "optB88-vdW single point on a slab in our DFT code, with a search for lower electronic states (120 atoms): 150 s on 16 vCPUs (AMD EPYC).", "RPBE single point on a slab in our DFT code, with a search for lower electronic states (120 atoms): 76 s on 16 vCPUs (AMD EPYC).", "searches for saddles and their ends with a learned potential, and not DFT (152 atoms): 38 s on one shared H100.", "rev-vdW-DF2 relaxation of a held top in our DFT code, with the learned potential PET-MAD choosing the steps (152 atoms): 353 s on 16 vCPUs (AMD EPYC)."]}